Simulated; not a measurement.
{"formula": "Sr2PdSi3", "space_group": "P6/mmm", "property": "relaxed structure and formation energy", "method": {"name": "r²SCAN", "program": "dft", "known_error": "On alloys and other crystals with few anions or none in our tests, it missed measured formation enthalpies by 0.05 eV per atom and volumes by 1.5% on average. Its competing phases and elements may have used one too. Put on one zero, their energies agreed within 0.13 meV per atom in nine of ten, but about one magnetic run in fifty ended in another state."}, "notes": ["A learned potential took the relaxation's first steps, and DFT finished it. No distortion of lower symmetry was looked for, except any that an order of spins or orbitals brings, so the crystal may be unstable against one.", "The hull is built from a list of measured and predicted phases of these elements, in the same method. Most of those were relaxed by a learned potential and then loosely by DFT, which in a few left the potential's cell as it was.", "In our tests the cohesive energies of 22 transition metals missed by 0.4 eV per atom on average, and a compound carries its elements' errors in proportion.", "The states at the Fermi level are averaged over about 0.1 eV.", "A label such as Sr1 counts that element's sites, in the structure's order."], "values": {"formation_energy_eV_per_atom": -0.708, "energy_above_hull_meV_per_atom": 0, "cohesive_energy_eV_per_atom": 4.32, "band_gap_eV": 0.0, "states_at_fermi_level_per_eV_per_atom": 0.33, "unenhanced_sommerfeld_coefficient_mJ_per_K2_per_mol_of_atoms": 0.77, "density_g_per_cm3": 4.39, "volume_Å3_per_atom": 23.05, "magnetic_order": "none", "dimensions_of_bonding": 3, "is_polar": false, "nearest_neighbours_Å": {"Si–Si": 2.39, "Pd–Si": 2.43, "Sr–Si": 3.31, "Sr–Pd": 3.32}, "neighbours": {"Sr1": "12 Si at 3.31 Å", "Sr2": "4 Pd at 3.32 Å and 8 Si at 3.33 Å", "Pd": "3 Si at 2.43 Å and 6 Sr at 3.32 Å", "Si": "2 Si at 2.39 Å, 1 Pd at 2.43 Å and 6 Sr (2 at 3.31 and 4 at 3.33 Å)"}, "lowest_mixture_of_other_formulas": [{"formula": "Sr3Pd2Si4", "space_group": "C2/m", "share_of_atoms": 0.75, "formation_energy_eV_per_atom": -0.715, "structure_is_from": "Alexandria"}, {"formula": "SrSi2", "space_group": "P4_132", "share_of_atoms": 0.25, "formation_energy_eV_per_atom": -0.424, "structure_is_from": "the Materials Project"}], "energy_above_that_mixture_meV_per_atom": -66}, "structure": {"cell": {"a": 8.354, "c": 4.578}, "sites": [["Sr", "1a", 0, 0, 0], ["Sr", "3f", 0.5, 0, 0], ["Pd", "2d", "1/3", "2/3", 0.5], ["Si", "6m", 0.1651, 0.3302, 0.5]], "relaxed_in": "r²SCAN", "before_relaxation": {"source": "a calculated one, made by putting other elements into a structure from the Materials Project or the Crystallography Open Database and relaxing it with the learned potential PET-OMat", "space_group": "P6/mmm", "cell": {"a": 8.383, "c": 4.589}, "sites": [["Sr", "1a", 0, 0, 0], ["Sr", "3f", 0.5, 0, 0], ["Pd", "2d", "1/3", "2/3", 0.5], ["Si", "6m", 0.1645, 0.329, 0.5]]}}, "notes_on_the_results": {"notes": ["The formation energy is relative to fcc Sr (ferromagnetic in r²SCAN, unlike the real metal; the moments lower it by about 8 meV per atom), fcc Pd (ferromagnetic in r²SCAN, unlike the real metal; the moments lower it by about 10 meV per atom) and diamond Si.", "Another structure of this formula, one from Alexandria in space group Fmmm, lies 7 meV per atom above the crystal.", "No moments survive from a start with parallel spins."]}, "run_times": {"relaxation_and_ground_state": ["r²SCAN single point, 4 runs (12 atoms): from 10 s (200 k-points, light settings) to 17 s (200 k-points, spin-polarised, light settings) on 4 vCPUs (AMD EPYC), summing to 55 s.", "r²SCAN relaxation (12 atoms, 200 k-points, 4 steps): 15 s on 16 vCPUs (AMD EPYC).", "r²SCAN single point with band energies (12 atoms, 225 k-points, bands at 88 k-points): 8 s on 16 vCPUs (AMD EPYC).", "Together these used 9.8 vCPU-minutes."]}}